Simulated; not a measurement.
{"guest": "Si", "face": "Ir(100)", "about": "Si in place of Ir, from the face inwards. That bears on whether it gathers at the face of a growing film of Ir, or is buried in it. The real clean face rebuilds into a denser layer, for which this cell has no room.", "method": "Plane-wave PAW DFT in VASP 6.6.1, with its usual datasets at 450 eV. rev-vdW-DF2 made the structures, from the proposals of the learned potential PET-MAD. RPBE, BEEF-vdW and r²SCAN+rVV10 are single points on those, with all lengths scaled to each one's own lattice. The face is an ideal one, in a small cell with no other defect, and energies are electronic unless they say otherwise. The slab is Ir48, 9.6 Å thick with its lowest 16 atoms held, in a cell of 0.60 nm² by 23.2 Å. Its k-mesh is 3×3 for structures and 5×5 for energies, which are extrapolated from a Gaussian smearing of 0.2 eV, and have a dipole correction. The slab's runs have no spin, and each state was tested for a magnet from one start in rev-vdW-DF2. Against rev-vdW-DF2's, lengths are +0.7% in RPBE, +0.6% in BEEF-vdW, -0.4% in r²SCAN+rVV10. The guest is counted from solid Si, and the atom that it replaces from solid Ir.", "search": "One Ir atom was replaced in each of 3 of its planes. At each site, PET-MAD relaxed 32 starts up to 1.5 Å off the site, and DFT the lowest one or two that stayed within 2.4 Å of it and left the other atoms on theirs. Any structure in which whole planes of the film had slid was set aside, even if lower, since these values are for the unfaulted film. The guest may be lower between the atoms, on top of the face, or where a neighbour has filled the site, none of which is sought here, and nor is any barrier.", "known_errors": ["Our check against measurements, mostly quoted ones, had only lone atoms in pure metals, with no halogen and only two on a lattice site. It added the interstitials' zero-point energies. For the deepest H's energy against the enthalpy of solution in the bulk, in 14 cases (H), rev-vdW-DF2 was off by a mean 0.11 eV (24% of their mean size), and by 21% in the changes between them, which met our mark. The first figure is 42% in RPBE, 52% in BEEF-vdW and 23% in r²SCAN+rVV10. For the face's state against the deepest, beside the enthalpy of segregation, in 15 cases (C, S, Si and H), rev-vdW-DF2 was off by a mean 0.29 eV (23% of their mean size), and by 56% in the changes between them, which missed our mark. The first figure is 25% in RPBE, 25% in BEEF-vdW and 30% in r²SCAN+rVV10. Those on a lattice site were off by 0.70 eV (50%) and 0.75 eV (79%), against measurements that we had marked beforehand as weak.", "In random samples, the differences between a case's states and tops moved by a mean 0.01 eV (1% of their mean size) and at most 0.10 eV, in 174 cases, with two more k-points each way in rev-vdW-DF2. Lone atoms' formation energies then moved by a mean 0.01 eV (1% of their mean size) and at most 0.14 eV, in 171 cases. The Bader charges' grid wasn't tested.", "Our DFT code, a second code with its own datasets, differed on the energies between states and tops by a mean 0.02 eV (1% of their mean size) and at most 0.14 eV, in 122 cases, and in r²SCAN+rVV10 by a mean 0.02 eV (1% of their mean size) and at most 0.15 eV, in 122 cases. It didn't repeat the formation energies.", "On lattice sites, a larger slab moved those differences in rev-vdW-DF2 by a mean 0.11 eV (13% of their mean size) and at most 0.53 eV, in 18 cases, and the formation energies by a mean 0.09 eV (5% of their mean size) and at most 0.59 eV, in 20 cases.", "Between the atoms, a larger slab moved those differences in rev-vdW-DF2 by a mean 0.08 eV (4% of their mean size) and at most 0.37 eV, in 9 cases, and the formation energies by a mean 0.05 eV (4% of their mean size) and at most 0.20 eV, in 9 cases.", "With three times the starts, on the same potential, 1 of 119 states and 1 of 15 tops were new or over 0.05 eV lower."], "sites": [{"site_under_the_outermost_atoms_Å": 0.0, "the_guest_lies": "in the site", "formation_energy_eV": {"rev-vdW-DF2": -1.19, "RPBE": -1.1, "BEEF-vdW": -1.12, "r²SCAN+rVV10": -1.28, "range": "0.18 eV, 15% of their mean size", "signs": "agree"}, "energy_over_that_at_3.8_Å_eV": {"rev-vdW-DF2": -1.06, "RPBE": -0.9, "BEEF-vdW": -0.92, "r²SCAN+rVV10": -1.04, "range": "0.16 eV, 16% of their mean size", "signs": "agree"}, "in_rev-vdW-DF2": {"move_off_the_site_Å": 0.06, "height_over_the_clean_face's_outermost_atoms_Å": -0.06, "nearest_neighbours_Å": {"Ir": [2.61, 2.61, 2.61, 2.61, 2.74, 2.75, 2.75, 2.75]}, "bader_charge_e": 0.66, "largest_move_of_a_film_atom_Å": 0.02, "it_and_its_neighbours_Å": "Si 0.00 0.00 -0.06; Ir 0.00 1.92 -1.82; Ir -1.92 0.00 -1.82; Ir 1.92 0.00 -1.82; Ir 0.00 -1.93 -1.82; Ir 1.94 1.94 0.01; Ir -1.94 1.94 0.01; Ir -1.94 -1.94 0.02; Ir 1.94 -1.94 0.01"}}, {"site_under_the_outermost_atoms_Å": 1.8, "the_guest_lies": "in the site", "formation_energy_eV": {"rev-vdW-DF2": -0.43, "RPBE": -0.52, "BEEF-vdW": -0.53, "r²SCAN+rVV10": -0.58, "range": "0.15 eV, 29% of their mean size", "signs": "agree"}, "energy_over_that_at_3.8_Å_eV": {"rev-vdW-DF2": -0.3, "RPBE": -0.32, "BEEF-vdW": -0.33, "r²SCAN+rVV10": -0.34, "range": "0.04 eV, 12% of their mean size", "signs": "agree"}, "in_rev-vdW-DF2": {"move_off_the_site_Å": 0.01, "height_over_the_clean_face's_outermost_atoms_Å": -1.81, "nearest_neighbours_Å": {"Ir": [2.57, 2.57, 2.57, 2.57, 2.72, 2.72, 2.72, 2.72, 2.76, 2.76, 2.76, 2.76]}, "bader_charge_e": 1.11, "largest_move_of_a_film_atom_Å": 0.08, "it_and_its_neighbours_Å": "Si 0.00 0.00 -1.81; Ir 0.00 1.88 -0.06; Ir 1.88 0.00 -0.06; Ir -1.88 0.00 -0.06; Ir 0.00 -1.88 -0.06; Ir -1.91 0.00 -3.75; Ir 0.00 1.91 -3.75; Ir 1.91 0.00 -3.75; Ir 0.00 -1.91 -3.75; Ir -1.95 -1.95 -1.85; Ir 1.95 -1.95 -1.85; Ir -1.95 1.95 -1.85; Ir 1.95 1.95 -1.85"}}, {"site_under_the_outermost_atoms_Å": 3.8, "the_guest_lies": "in the site", "formation_energy_eV": {"rev-vdW-DF2": -0.13, "RPBE": -0.2, "BEEF-vdW": -0.2, "r²SCAN+rVV10": -0.24, "range": "0.11 eV, 57% of their mean size", "signs": "agree"}, "in_rev-vdW-DF2": {"move_off_the_site_Å": 0.04, "height_over_the_clean_face's_outermost_atoms_Å": -3.81, "nearest_neighbours_Å": {"Ir": [2.68, 2.69, 2.69, 2.69, 2.74, 2.74, 2.74, 2.74, 2.74, 2.74, 2.74, 2.74]}, "bader_charge_e": 0.86, "largest_move_of_a_film_atom_Å": 0.03, "it_and_its_neighbours_Å": "Si 0.00 0.00 -3.81; Ir 0.00 1.92 -5.69; Ir 1.92 0.00 -5.69; Ir -1.92 0.00 -5.69; Ir 0.00 -1.92 -5.69; Ir 0.00 1.91 -1.85; Ir 1.91 0.00 -1.85; Ir -1.91 0.00 -1.85; Ir 0.00 -1.91 -1.85; Ir 1.94 1.94 -3.77; Ir -1.94 1.94 -3.77; Ir 1.94 -1.94 -3.77; Ir -1.94 -1.94 -3.77"}}], "run_times": ["rev-vdW-DF2 single points on a crystal at several volumes in VASP, 2 runs (1 to 2 atoms): 359 to 395 s each on 16 vCPUs (AMD EPYC).", "RPBE single points on a crystal at several volumes in VASP, 2 runs (1 to 2 atoms): 23 to 35 s each on 16 vCPUs (AMD EPYC).", "BEEF-vdW single points on a crystal at several volumes in VASP, 2 runs (1 to 2 atoms): 226 to 395 s each on 16 vCPUs (AMD EPYC, Intel Xeon).", "r²SCAN+rVV10 single points on a crystal at several volumes in VASP, 2 runs (1 to 2 atoms): 80 to 367 s each on 16 vCPUs (AMD EPYC).", "a search with the learned potential PET-MAD, 4 runs (48 atoms): 39 to 57 s each on 16 vCPUs (AMD EPYC).", "rev-vdW-DF2 relaxation of a slab in VASP, with the learned potential PET-MAD choosing the steps, 6 runs (48 atoms): 387 to 837 s each on 16 vCPUs (AMD EPYC).", "rev-vdW-DF2 single point on a slab in VASP, with Bader's charges by critic2, 4 runs (48 atoms): 250 to 439 s each on 16 vCPUs (AMD EPYC, Intel Xeon).", "RPBE, BEEF-vdW and r²SCAN+rVV10 single points on a slab in VASP, 4 runs (48 atoms): 2,157 to 2,899 s each on 16 vCPUs (AMD EPYC, Intel Xeon).", "rev-vdW-DF2 test for spin in VASP, 4 runs (48 atoms): 851 to 1,210 s each on 16 vCPUs (AMD EPYC)."]}